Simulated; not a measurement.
{"formula": "Hg2Zn2O2(SO4)2·H2O", "space_group": "Pbcm", "property": "Bader charges", "method": {"name": "r²SCAN, with Bader's analysis of the density", "program": "our DFT code", "known_error": "In our tests on over 100 crystals, our DFT code's and VASP's mean charges of an element differed by 0.01 e in the median, and by about 0.3 e at most, in perchlorates, where our DFT code's match a calculation with all the electrons."}, "notes": ["Sites are numbered by element in the order of the structure's list, and are given only where an element's atoms differ by 0.05 e or more.", "A Bader charge is not an oxidation state: in a salt it's usually smaller, and in an alloy it also counts how the atoms share the space.", "Our own script averages the atoms' charges, and gives any maximum of the density on a bond between two like atoms of a non-metal or metalloid to those atoms.", "The values leave out spin–orbit coupling.", "The remaining notes are on the crystal's structure and ground state.", "The gap in r²SCAN is typically 20 to 30% too narrow, by our tests."], "structure": {"cell": {"a": 6.143, "b": 11.23, "c": 12.975}, "sites": [["Hg", "4d", 0.0273, 0.1719, 0.25], ["Hg", "4d", 0.2953, 0.9215, 0.25], ["Zn", "8e", 0.4767, 0.6682, 0.1259], ["H", "8e", 0.1897, 0.6912, 0.5297], ["S", "8e", 0.2337, 0.089, 0.5769], ["O", "4c", 0.7076, 0.25, 0], ["O", "4d", 0.2811, 0.7363, 0.25], ["O", "4d", 0.3352, 0.1037, 0.25], ["O", "8e", 0.0116, 0.1313, 0.5982], ["O", "8e", 0.2532, 0.5348, 0.1155], ["O", "8e", 0.2825, 0.0944, 0.0345], ["O", "8e", 0.3914, 0.164, 0.6349]], "relaxed_in": "r²SCAN", "starting_structure": "a measured one from the Crystallography Open Database"}, "values": {"mean_charges_e": {"Hg": 1.1, "Zn": 1.46, "H": 0.65, "S": 4.09, "O": -1.33}, "charges_of_unlike_sites_e": {"O1": -1.26, "O2": -1.02, "O3": -1.01, "O4": -1.42, "O5": -1.42, "O6": -1.42, "O7": -1.41}, "mean_basin_volumes_Å3": {"Hg": 21.1, "Zn": 8.8, "H": 1.5, "S": 3.5, "O": 14.0}}, "ground_state": {"method": "r²SCAN", "program": "our DFT code", "energy_above_hull_meV_per_atom": 0, "magnetic_order": "none"}, "run_times": {"this_property": ["Our DFT code, r²SCAN single point with Bader charges (76 atoms, 54 k-points): 1.9 min on 16 vCPUs (Intel Xeon)."]}}